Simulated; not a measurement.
{"material": "amorphous Ge₃₉Se₄₀Te₂₁", "family": "selector and phase-change alloys", "design": {"base": "Se", "second": "Ge", "second_percent": 39, "third": "Te", "third_percent": 21, "fourth": null, "fourth_percent": 0}, "nominal_atomic_percent": {"Ge": 39.0, "Se": 40.0, "Te": 21.0}, "method": "One cell of this glass, which learned potentials quenched from the melt and DFT then relaxed. One cell's values scatter about the glass's. The melts were cooled under a load, which was chosen to bring six trial glasses near their measured densities. So fast a quench leaves more disorder than a real glass has, and the composition may really crystallise or unmix. VASP then calculated the cells in r²SCAN+rVV10 at one k-point, without spin. A learned potential proposes how the ions follow a strain or a field, and directions in which it slides are pinned. That can leave one cell's modulus a fifth too high. The moduli are Voigt's averages, an upper bound. Neighbours are counted within 0.4 Å of the sum of their covalent radii but not across four-membered rings, and their means are over the atoms. The mean bond length averages each kind of bond's median. The formation energy is from the elements' crystals and molecules, with no correction. The electrons' responses are plain r²SCAN's. The spectrum is of independent electrons on a finer mesh, with the empty bands raised by HSE06's shift. Tauc's line is fitted where α is 100,000 to 400,000 per cm. The index is at 1550 nm, from that spectrum alone. The index leaves out the defects' absorption, below the Tauc gap or under 0.25 eV in r²SCAN. A nearly gapless cell's index can be a fifth from the others'.", "check_against_measurements": {"summary": "Against measurements on chalcogenide films and glasses, this method's mean error, and its root-mean-square error in a change, were: density 3% low and 4% (32 cases, and 1 with no value); Young's modulus 14% low and 20% (32 cases); index 7% high and 11% (18 cases); dielectric constant κ 4% high and 24% (8 cases, and 2 with no value); Tauc gap 22% low and 29% (27 cases). Over amorphous materials of all sorts, they were 1% high and 2% for 50 bond lengths, and 1% high and 13% for 53 coordination numbers. Between like materials the Tauc gap did no better than predicting no change. There were too few cases to judge dielectric constant κ. No formation energy or thermal conductivity was compared.", "properties": {"density": {"bar": "met", "least_change_taken_as_resolved": "10%"}, "Young's modulus": {"bar": "missed, with an error in a change of 20%, against a bar of 13% and 44% for predicting no change", "least_change_taken_as_resolved": "22%"}, "refractive index": {"bar": "missed, with an error in a change of 11%, against a bar of 3.5% and 22% for predicting no change", "least_change_taken_as_resolved": "13%"}, "mean bond length": {"bar": "missed, with an error in a change of 2.7% among films, against a bar of 2% and 22% for predicting no change", "least_change_taken_as_resolved": "4%"}, "mean coordination number": {"bar": "missed, with an error in a change of 13% (15% among films), against a bar of 10% and 69% for predicting no change", "least_change_taken_as_resolved": "17%"}}, "failed": {"Tauc gap, between like materials": "an error in a change of 29%, against a bar of 9% and 24% for predicting no change"}}, "atoms_in_the_cell": {"Ge": 39, "Se": 40, "Te": 21}, "density_g_per_cm3": 4.794, "youngs_modulus_gpa": 18.316, "mean_coordination": 2.78, "mean_bond_length_angstrom": 2.485, "formation_energy_ev_per_atom": -0.105, "static_dielectric_constant": 16.697, "refractive_index": 3.202, "tauc_gap_ev": 0.846, "bulk_modulus_gpa": 16.681, "shear_modulus_gpa": 6.954, "electronic_dielectric_constant": 9.443, "hse06_gap_between_levels_at_gamma_ev": 1.294, "failures": [], "structure_from_the_learned_potential": {"cubic_cell_side_angstrom": 14.323, "positions_angstrom": {"Ge": [[4.942, 4.508, 12.428], [4.712, 10.258, 4.394], [1.894, 0.04, 2.881], [4.997, 10.679, 13.3], [11.202, 8.941, 2.372], [8.35, 2.463, 10.761], [12.649, 6.173, 0.757], [8.852, 13.631, 0.172], [3.752, 4.13, 8.606], [11.433, 6.398, 7.418], [12.222, 13.426, 11.543], [2.752, 12.772, 6.252], [9.112, 8.594, 9.186], [5.654, 13.212, 11.107], [5.229, 2.204, 8.85], [7.476, 3.261, 0.365], [11.602, 2.915, 6.947], [1.837, 9.28, 6.204], [8.757, 14.277, 10.156], [6.611, 5.502, 2.986], [0.296, 11.937, 8.572], [5.702, 8.785, 10.622], [2.059, 0.763, 9.348], [10.103, 12.248, 2.976], [4.496, 6.625, 5.63], [10.876, 5.622, 9.655], [13.748, 7.637, 9.786], [13.791, 2.007, 4.216], [5.466, 7.427, 0.073], [5.256, 13.912, 4.574], [0.917, 0.581, 12.988], [12.824, 5.816, 3.987], [6.375, 14.005, 0.986], [12.538, 9.828, 9.666], [0.402, 8.531, 2.122], [13.395, 2.244, 1.082], [0.238, 4.149, 12.275], [8.164, 0.825, 6.736], [12.607, 13.701, 1.048]], "Se": [[2.306, 13.841, 11.339], [3.086, 4.885, 6.452], [14.036, 14.009, 4.188], [0.666, 13.137, 0.175], [4.252, 10.813, 11.041], [4.134, 0.136, 8.326], [1.192, 2.568, 2.656], [4.871, 13.091, 13.559], [10.487, 4.787, 5.947], [13.252, 1.214, 11.846], [13.923, 3.017, 6.372], [4.382, 8.763, 6.685], [10.905, 6.239, 2.363], [12.336, 11.618, 2.493], [11.281, 12.513, 13.479], [7.124, 9.77, 8.875], [7.307, 5.037, 13.142], [10.44, 9.882, 10.723], [11.986, 2.927, 3.015], [3.271, 0.808, 4.96], [5.307, 12.082, 6.128], [7.664, 13.358, 8.182], [9.929, 0.147, 2.295], [2.286, 10.724, 8.274], [12.443, 4.164, 13.852], [4.991, 12.75, 2.546], [7.218, 7.501, 1.867], [8.681, 6.391, 10.065], [2.219, 11.024, 4.396], [8.247, 3.838, 2.543], [0.281, 14.224, 7.985], [11.037, 13.683, 9.539], [9.365, 11.61, 5.124], [6.763, 5.974, 5.33], [7.221, 0.855, 4.546], [1.806, 2.662, 13.61], [8.014, 12.625, 11.692], [12.773, 10.892, 7.532], [0.326, 5.969, 2.025], [12.389, 6.417, 11.293]], "Te": [[13.12, 8.632, 4.335], [12.767, 8.671, 0.051], [3.319, 7.184, 3.416], [7.152, 9.202, 12.95], [8.428, 10.916, 1.457], [3.734, 9.507, 0.813], [4.201, 4.745, 2.3], [1.587, 6.393, 13.084], [10.217, 8.569, 6.823], [14.075, 11.476, 11.134], [5.672, 1.94, 11.403], [9.292, 1.792, 13.506], [5.17, 2.098, 0.726], [8.072, 9.569, 3.921], [13.998, 6.489, 7.479], [11.285, 3.065, 9.557], [7.494, 3.078, 7.869], [1.881, 7.514, 10.591], [10.688, 0.673, 6.054], [5.165, 5.776, 9.948], [1.482, 3.302, 9.525]]}}, "structure_relaxed_by_dft": {"cubic_cell_side_angstrom": 14.428, "positions_angstrom": {"Ge": [[4.998, 4.455, 12.601], [4.772, 10.32, 4.348], [1.916, 0.378, 2.728], [5.032, 10.762, 13.453], [11.258, 9.089, 2.403], [8.357, 2.419, 10.868], [12.697, 6.261, 0.82], [8.984, 13.657, 0.221], [3.806, 4.18, 8.693], [11.519, 6.494, 7.499], [12.302, 13.46, 11.574], [2.714, 12.763, 6.218], [9.196, 8.712, 9.301], [5.654, 13.182, 11.133], [5.253, 2.223, 8.911], [7.54, 3.216, 0.388], [11.623, 2.99, 6.968], [1.9, 9.29, 6.213], [8.787, 14.34, 10.238], [6.694, 5.534, 2.947], [0.348, 11.968, 8.644], [5.933, 8.784, 10.811], [2.091, 0.749, 9.334], [10.251, 12.393, 2.991], [4.576, 6.666, 5.624], [10.927, 5.696, 9.725], [13.854, 7.69, 9.907], [13.873, 2.176, 4.267], [5.602, 7.525, 0.041], [5.224, 13.98, 4.571], [0.918, 0.494, 13.013], [12.945, 5.905, 4.072], [6.422, 14.039, 0.953], [12.631, 9.877, 9.778], [0.213, 8.783, 2.114], [13.561, 2.342, 1.171], [0.29, 4.09, 12.433], [8.172, 0.835, 6.775], [12.746, 13.748, 0.869]], "Se": [[2.34, 13.918, 11.337], [3.146, 4.976, 6.541], [14.142, 14.293, 3.947], [0.68, 13.107, 0.052], [4.328, 10.732, 11.16], [4.174, 0.177, 8.279], [1.198, 2.902, 2.806], [4.862, 13.167, 13.61], [10.599, 4.924, 5.959], [13.332, 1.146, 11.908], [13.968, 2.985, 6.507], [4.485, 8.824, 6.652], [10.987, 6.356, 2.476], [12.481, 11.725, 2.431], [11.314, 12.497, 13.457], [7.198, 9.871, 8.997], [7.367, 5.006, 13.285], [10.532, 9.956, 10.861], [12.104, 3.175, 3.075], [3.197, 0.732, 4.936], [5.291, 12.157, 6.134], [7.748, 13.45, 8.216], [9.987, 0.193, 2.307], [2.342, 10.735, 8.303], [12.602, 4.208, 14.028], [4.968, 12.839, 2.523], [7.275, 7.577, 1.899], [8.74, 6.504, 10.147], [2.224, 11.034, 4.375], [8.346, 3.863, 2.54], [0.295, 14.259, 8.023], [11.081, 13.792, 9.596], [9.537, 11.777, 5.172], [6.819, 5.93, 5.321], [7.137, 0.926, 4.627], [1.801, 2.54, 13.796], [8.017, 12.656, 11.743], [12.89, 10.943, 7.636], [0.301, 6.191, 2.044], [12.481, 6.384, 11.375]], "Te": [[13.152, 8.775, 4.415], [12.713, 8.714, 14.402], [3.353, 7.123, 3.401], [7.276, 9.412, 13.177], [8.494, 11.019, 1.591], [3.825, 9.545, 0.883], [4.29, 4.714, 2.304], [1.56, 6.372, 13.22], [10.342, 8.709, 6.962], [14.217, 11.539, 11.194], [5.668, 1.905, 11.479], [9.321, 1.725, 13.591], [5.24, 2.043, 0.778], [8.197, 9.734, 4.131], [14.087, 6.531, 7.594], [11.223, 3.105, 9.57], [7.608, 3.062, 8.02], [1.91, 7.34, 10.669], [10.675, 0.797, 6.002], [5.056, 5.881, 10.171], [1.55, 3.287, 9.635]]}}, "run_times": ["melt and quench on a learned NEP in LAMMPS, and an anneal on PET-MAD-S 1.6, 6 runs (100 atoms): 1,011 to 1,357 s each on 4 vCPUs (AMD EPYC, Intel Xeon).", "r²SCAN+rVV10 relaxation in VASP, 6 runs (100 atoms): 500 to 824 s each on 16 vCPUs (AMD EPYC, Intel Xeon).", "r²SCAN response to a field in VASP, 4 runs (100 atoms): 1,568 to 3,337 s each on 16 vCPUs (AMD EPYC, Intel Xeon).", "r²SCAN+rVV10 force constants in VASP, 4 runs (100 atoms): 409 to 766 s each on 16 vCPUs (AMD EPYC, Intel Xeon).", "r²SCAN+rVV10 elastic constants in VASP, 6 runs (100 atoms): 538 to 846 s each on 16 vCPUs (AMD EPYC, Intel Xeon).", "HSE06 levels in VASP, 4 runs (100 atoms): 243 to 286 s each on 16 vCPUs (AMD EPYC).", "r²SCAN optical spectrum in VASP, 4 runs (100 atoms): 351 to 716 s each on 16 vCPUs (AMD EPYC, Intel Xeon)."]}